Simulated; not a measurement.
{"material": "A free film of cubic (Fm-3m) HfO2 with (111) faces, 5 layers of cations thick, at its crystal's own lattice, with 2 × (H2O taken up) on each face of the cell", "series": ["A free film of HfO2 with faces that come from the fluorite cube's {111}, 5 layers of cations thick, at its crystal's own lattice, with 2 × (H2O taken up) on each face of the cell. What changes is the phase and its face.", "A free film of cubic (Fm-3m) HfO2 with (111) faces, 5 layers of cations thick, at its crystal's own lattice, with both faces ended alike. What changes is the ending.", "A free film of a compound in the phase cubic (Fm-3m) with (111) faces, 5 layers of cations thick, at its crystal's own lattice, with 2 × (H2O taken up) on each face of the cell. What changes is the compound.", "A free film of cubic (Fm-3m) HfO2 with (111) faces, 5 layers of cations thick, at its crystal's own lattice, with n × (H2O taken up) on each face of the cell. What changes is the number n."], "method": "Plane-wave PAW DFT in VASP 6.6.1, with static nuclei and a 600 eV cutoff, on a neutral periodic film of Hf20O44H8 with 14 Å of vacuum and a dipole correction. It was cut from the crystal's r²SCAN+rVV10 structure (indexed on a cell of 5.040, 5.040 and 5.040 Å at 90.0°, 90.0° and 90.0°), with a face of 7.127 × 7.127 Å at 60.0°. Energies are on a 1×2 k-mesh that is shifted off Γ. Levels are on a 2×2 one with Γ, which can miss a band's edge, and so are HSE06's energies, as differences from r²SCAN+rVV10's. One-shot HSE06 is HSE06's energy and levels on r²SCAN+rVV10's orbitals, without self-consistency. There is no vibrational energy, substrate or electrode. The learned potential PET-MAD, with an electrostatic term of ours, relaxed 543 arrangements of a face on 1 cut of the crystal, with the inside held, and then 96 whole films. It also relaxed 1 start made from the forms that like films take at another thickness or strain, in a smaller cell or in a like compound. With steps from PET-MAD, r²SCAN+rVV10 relaxed 5 structures, and this is the lowest. The others ended +0.00, +0.02, +0.32 and +0.67 eV from it. One that only DFT keeps may have little or no barrier against leaving its phase. No larger cell was searched, and no other phase unless this film or a like one fell into it. Every atom was free, with no symmetry. The other functionals' values are single points on that structure and on its crystal's. By our own marks, a film keeps its phase if at most a twentieth of its middle layers' bonds break, as few are new, and as vectors they lie within 0.11 Å of the crystal's on average. A bond that moves by over 1.2 Å counts as broken.", "known_errors": ["r²SCAN+rVV10's adsorption energies of water, with no vibrations, against 10 heats measured on oxides' powders: 39% off on average (our mark is 25%), and 10 are too large in size; the changes between them are 59% off (mark 50%), and 26 of 33 go the right way. This missed our marks.", "r²SCAN+rVV10's adsorption energies of water and ammonia, with no vibrations, against 6 from thermal desorption off single faces of TiO2 and MgO: 24% off on average (our mark is 25%), and 5 are too large in size; the changes between them are 40% off (mark 50%), and 6 of 6 go the right way. This met our marks.", "r²SCAN+rVV10's surface energies with water, against 7 measured on powders: 62% off on average (our mark is 25%), and 0 are too large in size; the changes between them are 92% off (mark 50%), and 13 of 17 go the right way. This missed our marks.", "The crystals' ionisation energies in HSE06, one-shot or self-consistent, against 9 from photoemission on oxides and GaN: 7% off on average (our mark is 10%), and 3 are too large in size; the changes between them are 71% off (mark 50%), and 24 of 27 go the right way. This missed our marks.", "A search with twice the effort, from another seed, found a lower form, by over 0.02 J/m², in 3 of 34 films with an ending or moved ions that keep their phase. The largest gain was 0.09 J/m², or 8% of their mean surface energy.", "The records give the forms so found, but a film with no such start may have missed as much.", "With hydrogen on the faces, the levels depend on which of several nearly tied arrangements is lowest. In 33 of our first 94 watered films with several forms, those within 0.1 eV of each other differed by over 0.5 eV in the vacuum's step, and by up to 1.9 eV, or 30% of an ionisation energy.", "In PBEsol, Quantum ESPRESSO's energies for each area differ from VASP's by 1.1% on average, in 82 of our bare films.", "On average over the 348 of our bare HfO2 films that had both, one-shot HSE06 differs from self-consistent HSE06 by 0.3% in the energy for each area, +0.05 eV (+0.6%) in the ionisation energy and +0.13 eV (+2.5%) in the gap.", "Another code, our DFT code, with its own PAW files, puts the polar, antipolar and tetragonal crystals' r²SCAN+rVV10 energies over the monoclinic's within 2.1 meV per cation of VASP's, and within 3.5%."], "doubts": ["Some of these results are doubtful; see the notes after them."], "thickness_at_the_crystal's_density_nm": 1.45, "r²SCAN+rVV10_phase": "Of the 64 bonds that its middle has as cut, it has broken 6, and it has made 0 new. As vectors they lie 0.50 Å from the crystal's. The coordination there is 6.4. So it has left its phase, as it was cut. Of the compound's crystals that we calculated, each turned and strained to fit, the nearest to its middle is polar orthorhombic (Pca2₁), with the atoms a root-mean-square 0.16 Å off, and the next is rhombohedral (R3), at 0.26 Å. That is no close fit.", "energies": {"about": "The film's energy over that of its crystal and the gases, for the area of its two faces, so it's their mean. The cell takes up 4 H2O, as free molecules at 0 K.", "excess_energy_J_per_m2": {"r²SCAN+rVV10": 0.109, "r²SCAN": -0.101, "PBEsol": -0.057, "LDA": -0.023, "one-shot HSE06": -0.123}, "the_compound's_usual_phase": "monoclinic (P2₁/c)", "the_film's_energy_over_that_phase's_crystal_and_the_gases_meV_per_cation": {"r²SCAN+rVV10": 233.1, "r²SCAN": 205.4, "PBEsol": 187.8, "LDA": 159.6, "one-shot HSE06": 204.2}, "its_own_crystal's_part_of_that_meV_per_cation": {"r²SCAN+rVV10": 203.1, "r²SCAN": 233.2, "PBEsol": 203.4, "LDA": 166.0, "one-shot HSE06": 238.1}, "coverage": "4.55 × (H2O taken up) per nm²", "energy_of_the_change_from_the_bare_film_eV": {"for": "each (H2O taken up)", "r²SCAN+rVV10": -1.697, "r²SCAN": -1.634, "PBEsol": -1.509, "LDA": -1.816, "one-shot HSE06": -1.516, "methods_agree_on_the_sign": "yes"}}, "r²SCAN+rVV10_stress": {"about": "The film's stress beyond its crystal's, as the mean of its two faces. It's positive where a face would shrink, and x is along the cell's first axis.", "excess_stress_N_per_m": {"xx": -3.24, "yy": -0.12, "xy": -0.35}}, "levels_eV": {"the_top's_vacuum_over_the_bottom's": {"r²SCAN+rVV10": -0.93, "r²SCAN": -0.93, "PBEsol": -0.82, "LDA": -0.82}, "about_the_edges": "Against the vacuum beside each face. The film's own edges are its last filled and first empty levels, wherever in the film they lie.", "the_film's_own_edges": {"r²SCAN+rVV10": {"top": {"ionisation_energy": 5.97, "electron_affinity": 1.93}, "bottom": {"ionisation_energy": 6.9, "electron_affinity": 2.86}, "gap": 4.04}, "one-shot HSE06": {"top": {"ionisation_energy": 6.78, "electron_affinity": 1.43}, "bottom": {"ionisation_energy": 7.71, "electron_affinity": 2.36}, "gap": 5.35}}}, "r²SCAN+rVV10_structure": {"about": "Coordinations are Hoppe's effective ones, with their weighted bond lengths. An anion's charge is Bader's, with its hydrogens'. A face's anions are those down to 1.2 Å under its outer layer of cations.", "space_group_within_0.05_A": "P1", "its_cut_leaves_two_like_faces": true, "the_crystal": {"coordination": 8.0, "bond_A": 2.182, "bader_charge_e": 2.7, "anions": ["8 O on 4 cations at 2.18 Å, -1.35 e"]}, "layers_of_cations_from_the_top": {"coordination": [6.0, 6.2, 6.4, 6.4, 6.3], "bond_A": [2.105, 2.104, 2.107, 2.109, 2.107], "bader_charge_e": [2.65, 2.66, 2.66, 2.66, 2.66]}, "spacings_between_them_A": [3.069, 3.026, 3.014, 3.023], "their_changes_from_the_crystal's_percent": [5.5, 4.0, 3.6, 3.9], "each_face's_anions_and_any_foreign_ones_inside": {"top": ["4 O on 3 cations at 2.12 Å, -1.32 e", "2 O on 4 cations at 2.24 Å, -1.35 e", "2 OH on 1 cation at 2.01 Å, -0.66 e", "1 OH on 2 cations at 2.12 Å, -0.68 e", "1 OH on 3 cations at 2.31 Å, -0.68 e"], "bottom": ["4 O on 3 cations at 2.09 Å, -1.31 e", "2 O on 4 cations at 2.18 Å, -1.35 e", "2 OH on 1 cation at 2.03 Å, -0.65 e", "2 OH on 2 cations at 2.12 Å, -0.68 e"]}, "cell_A": [[7.127, 0.0, 0.0], [3.564, 6.172, 0.0], [0.0, 0.0, 31.6]], "fractional_positions": {"H": "0.5569 0.5755 0.7784; 0.1050 0.9331 0.7737; 0.6301 0.1184 0.7560; 0.0817 0.6685 0.7488; 0.7121 0.1751 0.2621; 0.6799 0.7225 0.2573; 0.3792 0.9643 0.2349; 0.8523 0.3256 0.2216", "O": "0.4716 0.5126 0.7695; 0.9918 0.9422 0.7559; 0.1348 0.5457 0.7289; 0.5941 0.1395 0.7263; 0.6219 0.6935 0.7168; 0.1343 0.1759 0.7054; 0.7491 0.3391 0.6778; 0.2636 0.7895 0.6752; 0.8227 0.8361 0.6697; 0.3735 0.3071 0.6610; 0.9606 0.4822 0.6284; 0.4897 0.9081 0.6276; 0.9598 0.0354 0.6212; 0.4902 0.5183 0.6038; 0.1070 0.6800 0.5798; 0.1700 0.1782 0.5751; 0.6074 0.1254 0.5751; 0.7389 0.6419 0.5624; 0.3172 0.8277 0.5338; 0.8458 0.2401 0.5331; 0.3033 0.3770 0.5248; 0.8430 0.8581 0.5074; 0.4564 0.0248 0.4830; 0.5204 0.5190 0.4805; 0.9513 0.4592 0.4778; 0.0951 0.9810 0.4665; 0.1995 0.5769 0.4389; 0.6678 0.1699 0.4382; 0.6506 0.7183 0.4295; 0.1959 0.1977 0.4102; 0.8084 0.3663 0.3883; 0.8720 0.8581 0.3865; 0.3003 0.7988 0.3817; 0.4464 0.3212 0.3717; 0.0170 0.5199 0.3435; 0.5574 0.9101 0.3430; 0.9880 0.0587 0.3317; 0.5568 0.5278 0.3145; 0.2232 0.1961 0.2946; 0.1670 0.6938 0.2931; 0.6337 0.1271 0.2826; 0.8234 0.6546 0.2728; 0.4325 0.8276 0.2491; 0.8638 0.2544 0.2480", "Hf": "0.4476 0.4977 0.7068; 0.9503 0.0206 0.6937; 0.9223 0.5055 0.6914; 0.4500 0.9935 0.6887; 0.7982 0.8363 0.6031; 0.2723 0.8472 0.5978; 0.3054 0.3591 0.5978; 0.8093 0.3436 0.5934; 0.1484 0.1783 0.5077; 0.6210 0.1907 0.5024; 0.6533 0.7044 0.4999; 0.1650 0.6897 0.4989; 0.4991 0.5204 0.4124; 0.9728 0.5300 0.4082; 0.0048 0.0458 0.4038; 0.5179 0.0273 0.4031; 0.8582 0.8508 0.3179; 0.3542 0.3821 0.3116; 0.3249 0.8671 0.3098; 0.8829 0.3708 0.3057"}}, "notes_on_the_results": {"doubts": ["This film has left the phase that it was cut from, so its values are those of what it became, and its energy for each area isn't that phase's surface energy. ", "The bare film keeps this phase only while its symmetry is held, and the ending's energy counts from that held film."]}, "run_times": ["a crystal's r²SCAN+rVV10 relaxation in VASP, with steps from PET-MAD, 6 runs (12 atoms): 264 to 519 s each on 8 vCPUs (AMD EPYC).", "a search of the faces with the learned potential PET-MAD, 5 runs (60 to 72 atoms): 264 to 893 s each on 16 vCPUs (AMD EPYC, Intel Xeon).", "a film's r²SCAN+rVV10 relaxation in VASP, with steps from PET-MAD, 16 runs (60 to 72 atoms): 538 to 2,499 s each on 16 vCPUs (AMD EPYC, Intel Xeon).", "relaxations with the learned potential PET-MAD, 3 runs (60 to 72 atoms): 118 to 202 s each on 8 vCPUs (AMD EPYC, Intel Xeon).", "a film's single points in VASP, in r²SCAN+rVV10, r²SCAN, PBEsol and the LDA, with Bader's charges by critic2, 2 runs (60 to 72 atoms): 776 to 1,277 s each on 16 vCPUs (AMD EPYC, Intel Xeon).", "a film's one-shot HSE06 single point in VASP, after one in r²SCAN+rVV10, 2 runs (60 to 72 atoms): 1,085 to 2,920 s each on 16 vCPUs (AMD EPYC, Intel Xeon).", "a crystal's single points in VASP, in r²SCAN+rVV10, r²SCAN, PBEsol and the LDA, with Bader's charges by critic2, 2 runs (12 atoms): 202 to 262 s each on 8 vCPUs (AMD EPYC).", "a crystal's one-shot HSE06 single point in VASP, after one in r²SCAN+rVV10, 3 runs (12 atoms): 135 to 287 s each on 8 vCPUs (AMD EPYC).", "a crystal's r²SCAN+rVV10 relaxation in VASP, with steps from PET-MAD, 3 runs (12 to 24 atoms): 415 to 482 s each on 16 vCPUs (AMD EPYC).", "a crystal's single points in VASP, in r²SCAN+rVV10, r²SCAN, PBEsol and the LDA, with Bader's charges by critic2 (12 atoms): 176 s on 16 vCPUs (AMD EPYC).", "a molecule's r²SCAN+rVV10 relaxation in VASP, and its single points in the other functionals (3 atoms): 457 s on 16 vCPUs (AMD EPYC)."]}